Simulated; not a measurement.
{"material": "I4/m Nb₂₁S₈(110) on Pm-3m SrMg(100)", "family": "joints between two conductors", "design": {"substrate": "SrMg", "film": "Nb21S8", "fit": 1}, "method": "One abrupt interface between two stoichiometric slabs in vacuum, at 0 K, with the film strained to the substrate. Indices are on the axes of each space group's standard setting. Each crystal was relaxed beforehand in r²SCAN+rVV10 in VASP. The learned potential PET-MAD ranked its faces and endings, and with D3 chose the arrangement, and but for magnetic metals and some other magnets set the film's thinning and inner displacements and each slab's far face, which DFT holds as they are. r²SCAN+rVV10 in our DFT code (PAW, 480 eV, dipole correction) relaxed up to 6 Å on each side of the interface, and the same atoms of each slab alone, for up to three pairs of endings. The values are those of the pair with the highest work of separation less the cost of its two cuts, which is the potential's less what the bare slabs gain in DFT. That pair's bare film is then compared, by its shape, with a table, made once beforehand, of the substrates that this library's calculations relaxed for the same cut of its face. Here the most like of them lies clearly above the lowest in a cell that tiles this one, of those with no more paired anions. So the film is also started from that lowest slab, strained to fit, and relaxed and run in the same way as the search's. It ends 0.17 J/m² lower, so the work of separation, the film's bare levels and the contact potential are that film's.", "check_against_measurements": {"summary": "The works were compared with published values for 30 pairs. The 6 pairs of solid elements, whose values rest on estimated surface energies, were 0.27 J/m² off (root mean square), but the 24 of a metal on a carbide, nitride or boride, mostly measured as liquid drops and then raised by 28% (the median by which the solid metals' calculated surface energies exceed their liquids' measured surface tensions), were 1.3 J/m² too high on average, and their differences hardly beat predicting none (1.15 against 1.26 J/m²). The work functions of 41 faces, nearly all of elements, were 0.31 eV off, and 0.11 eV too low on average. Works between other compounds, and the distance, are unchecked. About a fifth of the library was added after this comparison: most of its magnets, ordered alloys and semimetals, every crystal of over 24 atoms, and those with Pr, Nd or a noble gas.", "properties": {"work of separation": {"bar": "missed, with an error in a change of 1.18 J/m², against a bar of 0.45 and 1.44 for predicting no change", "least_change_taken_as_resolved": "1.45 J/m²"}, "contact potential": {"bar": "missed, with an error in a change of 0.41 eV, against a bar of 0.30 and 0.82 for predicting no change", "least_change_taken_as_resolved": "0.45 eV"}}}, "warnings": ["Only those faces of Nb₂₁S₈ that have small cells were tried, so it may have one of lower energy.", "Nothing tests how far the two crystals would react in time, or whether this interface could be grown. Other faces, endings or oxygen contents can give very different values."], "caution": "Some of these results are doubtful; see the notes after them.", "substrate": {"formula": "SrMg", "space_group": "Pm-3m", "lattice_lengths_A": [4.179, 4.179, 4.179], "face": "(100)", "cells_in_the_ending": 1, "outer_planes_before_relaxing": "Mg, Sr at 2.1 Å", "on_the_relaxed_bare_face": "each element's outermost atom lies at a depth of 0.0 Å for Mg and 1.9 Å for Sr", "bare_work_function_eV": 3.37}, "film": {"formula": "Nb21S8", "space_group": "I4/m", "lattice_lengths_A": [16.8, 16.8, 3.359], "face": "(110)", "cells_in_the_ending": 1, "outer_planes_before_relaxing": "Nb, Nb at 0.5 Å, Nb₂ at 1.4 Å, NbS at 2.0 Å", "on_the_relaxed_bare_face": "each element's outermost atom lies at a depth of 0.0 Å for S and 0.1 Å for Nb", "note": "The lattice lengths are the unstrained crystal's, and the bare levels the strained film's.", "bare_work_function_eV": 3.75}, "fit": "4 cells of Nb₂₁S₈(110) on 9 of SrMg(100), with [1-13] along [010], in 157.2 Å² and 170 atoms; the film is strained by +3.6% and −4.9% in the plane and +0.9% along its normal", "values": {"work_of_separation_J_per_m2": 2.15, "shortest_distance_across_A": 2.66, "contact_potential_eV": 0.38}, "standard_errors": {}, "definitions": {"work_of_separation_J_per_m2": "The energy to part the interface into two relaxed slabs, with the film still strained.", "shortest_distance_across_A": "The shortest distance between an atom of the substrate and one of the film.", "contact_potential_eV": "The film's work function less the substrate's, on the bare faces that join."}, "search": ["the learned potential PET-MAD, with D3's dispersion, relaxed 32 placings of 4 pairs of endings, and has a work of separation of 2.46 J/m² for this one, against its own bare slabs", "SrMg ends, before relaxing and in one cell of its face, in Mg, Sr at 2.1 Å", "Nb₂₁S₈ ends, before relaxing and in one cell of its face, in Nb, Nb at 0.5 Å, Nb₂ at 1.4 Å, NbS at 2.0 Å"], "other_endings": ["with SrMg ending in Sr, Mg at 2.1 Å, the search's own cells rank 0.78 J/m² behind in the same DFT, and that pair was taken no further", "with Nb₂₁S₈ ending in Nb₂S, S at 0.6 Å, NbS at 1.4 Å, Nb₃ at 2.4 Å, the search's own cells rank 0.79 J/m² behind in the same DFT, and that pair was taken no further"], "bonding": "shortest distance across 2.66 Å (S–Mg, the film's atom first); contacts within 1.17 times their covalent radii and 0.7 Å of both atoms' shortest: S–Mg 1.3 per nm² at 2.66–2.75 Å, Nb–Mg 27.4 per nm² at 2.81–3.55 Å, Nb–Sr 5.7 per nm² at 3.45–3.66 Å", "structure": {"cell_A": [[-12.537, 0.0, 0.0], [-4.179, -12.537, 0.0], [0.0, 0.0, 35.84]], "symbols": "Sr Mg Sr Mg Sr Mg Sr Mg Sr Mg Sr Mg Sr Mg Sr Mg Sr Mg Sr Mg Sr Mg Sr Mg Sr Mg Sr Mg Sr Mg Sr Mg Sr Mg Sr Mg Sr Mg Sr Mg Sr Mg Sr Mg Sr Mg Sr Mg Sr Mg Sr Mg Sr Mg S Nb Nb S Nb S Nb Nb Nb S Nb S Nb Nb S Nb Nb Nb Nb S Nb Nb Nb Nb S Nb Nb Nb Nb S Nb Nb S Nb S Nb Nb Nb S Nb S Nb Nb S Nb Nb Nb Nb S Nb Nb Nb Nb S Nb Nb Nb Nb S Nb Nb S Nb S Nb Nb Nb S Nb S Nb Nb S Nb Nb Nb Nb S Nb Nb Nb Nb S Nb Nb Nb Nb S Nb Nb S Nb S Nb Nb Nb S Nb S Nb Nb S Nb Nb Nb Nb S Nb Nb Nb Nb S Nb Nb Nb Nb", "substrate_atoms": 54, "positions_from_the_learned_potential_A": [[-12.54, -8.35, 6.52], [-10.45, -6.27, 8.59], [-12.54, -8.36, 10.65], [-10.37, -6.14, 12.82], [-13.22, -7.64, 14.37], [-10.36, -5.39, 16.93], [-12.54, -4.17, 6.52], [-10.45, -2.09, 8.59], [-12.54, -4.18, 10.65], [-9.39, -1.62, 13.6], [-12.51, -3.93, 14.97], [-9.61, -2.16, 16.85], [-8.36, -8.35, 6.52], [-6.27, -6.27, 8.59], [-8.36, -8.36, 10.65], [-6.31, -6.29, 12.43], [-8.54, -8.25, 14.86], [-5.2, -6.01, 17.11], [-8.36, -4.17, 6.52], [-6.27, -2.09, 8.59], [-8.36, -4.18, 10.65], [-6.01, -2.26, 12.89], [-7.7, -4.6, 14.94], [-6.82, -1.59, 15.82], [-12.54, -12.53, 6.52], [-10.45, -10.44, 8.59], [-8.36, -0.0, 10.65], [-10.9, -10.24, 12.9], [-12.64, -11.28, 16.03], [-11.35, -8.23, 17.01], [-4.18, -8.35, 6.52], [-2.09, -6.27, 8.59], [-4.18, -8.36, 10.65], [-3.8, -5.03, 14.02], [-4.49, -8.33, 14.49], [-2.51, -6.72, 17.04], [-4.18, -4.17, 6.52], [-2.09, -2.09, 8.59], [-4.18, -4.18, 10.65], [-2.42, -2.07, 13.0], [-3.34, -2.99, 16.73], [-6.67, -12.16, 17.42], [-8.36, -12.53, 6.52], [-6.27, -10.44, 8.59], [-4.18, -0.0, 10.65], [-6.25, -10.53, 12.61], [-8.55, -12.08, 14.7], [-6.13, -9.16, 17.29], [-4.18, -12.53, 6.52], [-14.63, -10.44, 8.59], [-0.0, -0.0, 10.65], [-14.56, -10.62, 12.83], [-12.41, -0.09, 15.18], [-3.41, -9.96, 17.14], [-0.66, -0.36, 29.32], [-9.45, -0.58, 28.93], [-3.99, -4.46, 28.73], [-8.23, -2.78, 28.52], [-15.67, -11.73, 27.84], [-5.0, -2.34, 27.8], [-9.89, -1.91, 26.77], [-2.68, -3.18, 26.85], [-7.01, -1.42, 26.71], [-11.93, -0.82, 25.89], [-5.28, -3.96, 25.82], [-8.98, -0.53, 24.89], [-4.31, -11.39, 24.52], [-7.87, -2.75, 24.37], [-3.51, -2.88, 24.4], [-10.93, -1.49, 23.69], [-5.48, -2.04, 23.2], [-8.49, -0.75, 22.33], [-1.48, -0.13, 22.15], [-4.86, -4.08, 21.67], [-15.59, -11.97, 21.61], [-7.26, -3.07, 21.16], [-10.13, -1.83, 20.32], [-4.94, -2.31, 19.92], [-12.52, -0.74, 19.75], [-3.33, -4.88, 19.58], [-7.8, -1.02, 19.0], [-14.83, -12.31, 18.5], [-6.65, -3.49, 18.08], [-1.71, -3.49, 29.32], [-10.5, -3.72, 28.93], [-5.03, -7.59, 28.73], [-9.28, -5.92, 28.52], [-12.53, -2.33, 27.84], [-6.05, -5.47, 27.8], [-10.93, -5.04, 26.77], [-3.73, -6.31, 26.85], [-8.06, -4.56, 26.71], [-12.97, -3.96, 25.89], [-6.32, -7.1, 25.82], [-10.02, -3.66, 24.89], [-1.18, -1.98, 24.52], [-8.91, -5.88, 24.37], [-4.55, -6.02, 24.4], [-11.97, -4.63, 23.69], [-6.53, -5.16, 23.21], [-9.54, -3.85, 22.34], [-2.55, -3.24, 22.12], [-5.89, -7.23, 21.69], [-12.46, -2.55, 21.6], [-8.3, -6.21, 21.2], [-11.18, -4.91, 20.43], [-6.01, -5.46, 19.96], [-13.69, -3.84, 19.83], [-4.29, -7.95, 19.48], [-8.9, -4.19, 19.1], [-11.95, -2.87, 18.39], [-7.8, -6.7, 18.03], [-2.75, -6.63, 29.32], [-11.54, -6.85, 28.93], [-6.08, -10.73, 28.73], [-10.32, -9.05, 28.52], [-13.58, -5.47, 27.84], [-7.09, -8.61, 27.8], [-11.98, -8.18, 26.77], [-4.77, -9.45, 26.85], [-9.1, -7.69, 26.71], [-14.01, -7.09, 25.89], [-7.37, -10.23, 25.82], [-11.07, -6.8, 24.89], [-2.22, -5.12, 24.52], [-9.96, -9.01, 24.37], [-5.6, -9.15, 24.4], [-13.02, -7.76, 23.69], [-7.57, -8.29, 23.23], [-10.58, -7.0, 22.38], [-3.61, -6.36, 22.1], [-6.91, -10.35, 21.71], [-13.53, -5.68, 21.61], [-9.34, -9.36, 21.2], [-12.19, -8.04, 20.47], [-7.03, -8.57, 20.0], [-14.57, -7.01, 19.79], [-5.28, -11.0, 19.65], [-9.92, -7.32, 19.23], [-12.79, -5.77, 18.48], [-8.82, -9.84, 17.99], [-3.8, -9.76, 29.32], [-12.59, -9.98, 28.93], [-2.94, -1.32, 28.73], [-11.37, -12.19, 28.52], [-14.62, -8.6, 27.84], [-8.14, -11.74, 27.8], [-13.02, -11.31, 26.77], [-1.64, -0.04, 26.85], [-10.15, -10.83, 26.71], [-15.06, -10.23, 25.89], [-4.23, -0.83, 25.82], [-12.11, -9.93, 24.89], [-3.27, -8.25, 24.52], [-11.0, -12.15, 24.37], [-6.64, -12.28, 24.4], [-14.06, -10.9, 23.69], [-8.61, -11.43, 23.22], [-11.62, -10.15, 22.36], [-4.62, -9.5, 22.13], [-3.82, -0.96, 21.7], [-14.57, -8.81, 21.62], [-10.39, -12.5, 21.17], [-13.24, -11.22, 20.4], [-8.05, -11.68, 20.0], [-15.55, -10.15, 19.78], [-2.24, -1.59, 19.67], [-11.03, -10.47, 19.11], [-13.72, -8.99, 18.54], [-5.4, -0.25, 18.02]], "relaxed_positions_A": [[-12.54, -8.35, 6.52], [-10.45, -6.27, 8.59], [-12.54, -8.36, 10.65], [-10.33, -6.17, 12.78], [-13.24, -7.58, 14.31], [-10.39, -5.34, 17.04], [-12.54, -4.17, 6.52], [-10.45, -2.09, 8.59], [-12.54, -4.18, 10.65], [-9.41, -1.63, 13.64], [-12.45, -3.91, 14.95], [-9.55, -2.18, 16.92], [-8.36, -8.35, 6.52], [-6.27, -6.27, 8.59], [-8.36, -8.36, 10.65], [-6.34, -6.3, 12.41], [-8.57, -8.32, 14.84], [-5.2, -6.02, 17.15], [-8.36, -4.17, 6.52], [-6.27, -2.09, 8.59], [-8.36, -4.18, 10.65], [-6.02, -2.28, 12.9], [-7.71, -4.63, 14.98], [-6.81, -1.57, 15.87], [-12.54, -12.53, 6.52], [-10.45, -10.44, 8.59], [-8.36, -0.0, 10.65], [-10.86, -10.25, 12.83], [-12.62, -11.24, 15.92], [-11.4, -8.16, 17.06], [-4.18, -8.35, 6.52], [-2.09, -6.27, 8.59], [-4.18, -8.36, 10.65], [-3.78, -5.01, 13.98], [-4.48, -8.32, 14.49], [-2.52, -6.78, 17.08], [-4.18, -4.17, 6.52], [-2.09, -2.09, 8.59], [-4.18, -4.18, 10.65], [-2.41, -2.11, 12.97], [-3.32, -2.98, 16.73], [-6.7, -12.08, 17.41], [-8.36, -12.53, 6.52], [-6.27, -10.44, 8.59], [-4.18, -0.0, 10.65], [-6.24, -10.48, 12.57], [-8.51, -12.14, 14.64], [-6.13, -9.07, 17.33], [-4.18, -12.53, 6.52], [-14.63, -10.44, 8.59], [-0.0, -0.0, 10.65], [-14.56, -10.6, 12.81], [-12.46, -0.08, 15.14], [-3.44, -9.98, 17.19], [-0.69, -0.33, 29.37], [-9.48, -0.56, 28.99], [-4.02, -4.43, 28.79], [-8.26, -2.76, 28.58], [-15.69, -11.71, 27.89], [-5.03, -2.31, 27.86], [-9.92, -1.88, 26.83], [-2.71, -3.15, 26.91], [-7.04, -1.4, 26.77], [-11.95, -0.8, 25.95], [-5.31, -3.94, 25.87], [-9.01, -0.5, 24.94], [-4.34, -11.36, 24.58], [-7.9, -2.72, 24.43], [-3.54, -2.86, 24.46], [-10.96, -1.47, 23.75], [-5.52, -2.03, 23.23], [-8.5, -0.73, 22.38], [-1.51, -0.1, 22.23], [-4.86, -4.08, 21.74], [-15.62, -11.96, 21.62], [-7.26, -3.07, 21.19], [-10.1, -1.8, 20.39], [-4.93, -2.31, 19.95], [-12.44, -0.74, 19.65], [-3.29, -4.87, 19.61], [-7.78, -0.99, 19.04], [-14.66, -12.27, 18.54], [-6.61, -3.46, 18.13], [-1.74, -3.47, 29.37], [-10.53, -3.69, 28.99], [-5.06, -7.57, 28.79], [-9.31, -5.89, 28.58], [-12.56, -2.31, 27.89], [-6.08, -5.45, 27.86], [-10.96, -5.02, 26.83], [-3.76, -6.29, 26.91], [-8.09, -4.53, 26.77], [-13.0, -3.93, 25.95], [-6.35, -7.07, 25.87], [-10.05, -3.64, 24.94], [-1.21, -1.96, 24.58], [-8.94, -5.85, 24.43], [-4.58, -5.99, 24.46], [-12.0, -4.6, 23.75], [-6.56, -5.15, 23.26], [-9.56, -3.83, 22.38], [-2.54, -3.24, 22.2], [-5.9, -7.23, 21.77], [-12.47, -2.51, 21.63], [-8.3, -6.2, 21.24], [-11.18, -4.89, 20.48], [-5.98, -5.46, 20.01], [-13.63, -3.84, 19.87], [-4.27, -7.98, 19.53], [-8.86, -4.18, 19.18], [-11.94, -2.88, 18.44], [-7.8, -6.68, 18.11], [-2.78, -6.6, 29.37], [-11.57, -6.83, 28.99], [-6.1, -10.7, 28.79], [-10.35, -9.03, 28.58], [-13.6, -5.44, 27.89], [-7.12, -8.58, 27.86], [-12.01, -8.15, 26.83], [-4.8, -9.42, 26.91], [-9.13, -7.67, 26.77], [-14.04, -7.07, 25.95], [-7.4, -10.21, 25.87], [-11.09, -6.77, 24.94], [-2.25, -5.09, 24.58], [-9.99, -8.99, 24.43], [-5.63, -9.12, 24.46], [-13.05, -7.74, 23.75], [-7.61, -8.29, 23.28], [-10.6, -6.98, 22.41], [-3.62, -6.36, 22.2], [-6.93, -10.37, 21.78], [-13.55, -5.66, 21.66], [-9.35, -9.35, 21.24], [-12.2, -8.01, 20.51], [-7.02, -8.58, 20.06], [-14.55, -7.02, 19.77], [-5.25, -11.05, 19.67], [-9.93, -7.33, 19.3], [-12.83, -5.76, 18.53], [-8.84, -9.8, 18.04], [-3.83, -9.74, 29.37], [-12.62, -9.96, 28.99], [-2.97, -1.3, 28.79], [-11.4, -12.16, 28.58], [-14.65, -8.58, 27.89], [-8.17, -11.72, 27.86], [-13.05, -11.29, 26.83], [-1.67, -0.02, 26.91], [-10.18, -10.8, 26.77], [-15.09, -10.2, 25.95], [-4.26, -0.8, 25.87], [-12.14, -9.91, 24.94], [-3.3, -8.23, 24.58], [-11.03, -12.12, 24.43], [-6.67, -12.26, 24.46], [-14.09, -10.87, 23.75], [-8.66, -11.44, 23.25], [-11.63, -10.12, 22.41], [-4.65, -9.48, 22.22], [-3.81, -0.96, 21.74], [-14.59, -8.79, 21.65], [-10.4, -12.49, 21.2], [-13.23, -11.19, 20.51], [-8.05, -11.68, 20.04], [-15.54, -10.16, 19.8], [-2.19, -1.59, 19.68], [-11.09, -10.47, 19.11], [-13.72, -9.05, 18.58], [-5.37, -0.16, 18.01]], "largest_force_eV_per_A": 0.053}, "notes_on_the_results": {"warnings": ["The joined cell has rearranged, moving an atom of Mg in SrMg by 2.6 Å, and another search could end elsewhere.", "In the joined cell, through much of the slab of SrMg, some distances between neighbours have changed by about 0.5 Å beyond any strain, so it may no longer have the structure that is named.", "Alone, the slab of Nb₂₁S₈ has rearranged, moving an atom of S by 1.9 Å. Its bare levels are that slab's, and the work is measured against it.", "The joined cell is the search's own, and wasn't started again from the lower bare film, so it may not be the lowest. A lower one would have a higher work, and could have another line-up and dipole.", "The comparison with measurements had each search's own bare slabs and joined cell, so it doesn't test a work that is found this way."]}, "run_times": ["structure search with the learned potential PET-MAD and D3 (170 atoms): 308 s on 16 vCPUs (AMD EPYC).", "r²SCAN+rVV10 relaxation of a slab in our DFT code, 6 runs (54 to 170 atoms): 86 to 4,707 s each on 16 vCPUs (AMD EPYC).", "r²SCAN+rVV10 single point of a slab in our DFT code, 2 runs (170 atoms): 1,022 to 1,577 s each on 60 vCPUs (AMD EPYC, Intel Xeon).", "r²SCAN+rVV10 single point of a slab in our DFT code, 2 runs (54 atoms): 201 to 231 s each on 16 vCPUs (AMD EPYC).", "r²SCAN+rVV10 relaxation of a slab in our DFT code, 3 runs (116 to 170 atoms): 225 to 768 s each on 16 vCPUs (AMD EPYC).", "r²SCAN+rVV10 single point of a slab in our DFT code, 2 runs (116 atoms): 253 to 335 s each on 16 vCPUs (AMD EPYC).", "r²SCAN+rVV10 single point of a slab in our DFT code (170 atoms): 353 s on 60 vCPUs (Intel Xeon).", "r²SCAN+rVV10 relaxation of the film that starts from the table's slab in our DFT code (116 atoms): 141 s on 16 vCPUs (Intel Xeon).", "r²SCAN+rVV10 single point of the film that starts from the table's slab in our DFT code (116 atoms): 148 s on 16 vCPUs (Intel Xeon)."]}